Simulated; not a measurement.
{"formula": "Ba3CaPd8", "space_group": "R3m", "property": "Bader charges", "method": {"name": "r²SCAN, with Bader's analysis of the density", "program": "our DFT code", "known_error": "In our tests on over 100 crystals, our DFT code's and VASP's mean charges of an element differed by 0.01 e in the median, and by about 0.3 e at most, in perchlorates, where our DFT code's match a calculation with all the electrons."}, "notes": ["A Bader charge is not an oxidation state: in a salt it's usually smaller, and in an alloy it also counts how the atoms share the space.", "Our own script averages the atoms' charges, and gives any maximum of the density on a bond between two like atoms of a non-metal or metalloid to those atoms.", "Electrons between the atoms, as in an electride, count as an atom's unless the density has a maximum there."], "values": {"mean_charges_e": {"Ba": 1.15, "Ca": 1.39, "Pd": -0.61}, "mean_basin_volumes_Å3": {"Ba": 23.0, "Ca": 14.0, "Pd": 20.9}}, "structure": {"cell": {"a": 5.612, "c": 27.514}, "sites": [["Ba", "3a", 0, 0, 0], ["Ba", "3a", 0, 0, 0.1253], ["Ba", "3a", 0, 0, 0.5018], ["Ca", "3a", 0, 0, 0.6267], ["Pd", "3a", 0, 0, 0.3128], ["Pd", "3a", 0, 0, 0.8134], ["Pd", "9b", 0.1662, 0.8338, 0.8987], ["Pd", "9b", 0.1679, 0.8321, 0.3945]], "relaxed_in": "r²SCAN", "starting_structure": "a calculated one from the Alexandria database"}, "ground_state": {"method": "r²SCAN", "program": "our DFT code", "energy_above_hull_meV_per_atom": 23, "magnetic_order": "none"}, "run_times": {"this_property": ["Our DFT code, r²SCAN single point with Bader charges (12 atoms, 392 k-points): 58 s on 4 vCPUs (AMD EPYC)."]}}